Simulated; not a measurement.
{"formula": "Mg4PdIn3", "space_group": "P4/mmm", "property": "relaxed structure and formation energy", "method": {"name": "r²SCAN", "program": "dft", "known_error": "On alloys and other crystals with few anions or none in our tests, it missed measured formation enthalpies by 0.05 eV per atom and volumes by 1.5% on average. Its competing phases and elements may have used one too. Put on one zero, their energies agreed within 0.13 meV per atom in nine of ten, but about one magnetic run in fifty ended in another state."}, "notes": ["A learned potential took the relaxation's first steps, and DFT finished it. No distortion of lower symmetry was looked for, except any that an order of spins or orbitals brings, so the crystal may be unstable against one.", "The hull is built from a list of measured and predicted phases of these elements, in the same method. Most of those were relaxed by a learned potential and then loosely by DFT, which in a few left the potential's cell as it was.", "In our tests the cohesive energies of 22 transition metals missed by 0.4 eV per atom on average, and a compound carries its elements' errors in proportion.", "The states at the Fermi level are averaged over about 0.1 eV.", "A label such as Mg1 counts that element's sites, in the structure's order.", "The formation energy is relative to hcp Mg, fcc Pd (ferromagnetic in r²SCAN, unlike the real metal; the moments lower that metal by about 10 meV per Pd atom) and tetragonal In.", "Our list of phases has no other structure of this formula, so none was compared."], "structure": {"cell": {"a": 3.206, "c": 16.223}, "sites": [["Mg", "2g", 0, 0, 0.0946], ["Mg", "2g", 0, 0, 0.364], ["Pd", "1c", 0.5, 0.5, 0], ["In", "1d", 0.5, 0.5, 0.5], ["In", "2h", 0.5, 0.5, 0.2303]], "relaxed_in": "r²SCAN", "before_relaxation": {"source": "a calculated one from the Alexandria database", "space_group": "P4/mmm", "cell": {"a": 3.233, "c": 16.418}, "sites": [["Mg", "2g", 0, 0, 0.094], ["Mg", "2g", 0, 0, 0.363], ["Pd", "1c", 0.5, 0.5, 0], ["In", "1d", 0.5, 0.5, 0.5], ["In", "2h", 0.5, 0.5, 0.2296]]}}, "values": {"formation_energy_eV_per_atom": -0.291, "energy_above_hull_meV_per_atom": 12, "cohesive_energy_eV_per_atom": 2.56, "band_gap_eV": 0.0, "states_at_fermi_level_per_eV_per_atom": 0.36, "unenhanced_sommerfeld_coefficient_mJ_per_K2_per_mol_of_atoms": 0.85, "density_g_per_cm3": 5.46, "volume_Å3_per_atom": 20.85, "magnetic_order": "none", "dimensions_of_bonding": 3, "is_polar": false, "nearest_neighbours_Å": {"Mg–Pd": 2.74, "Mg–In": 3.14}, "neighbours": {"Mg1": "4 Pd at 2.74 Å, 5 Mg (1 at 3.07 and 4 at 3.21 Å) and 4 In at 3.16 Å", "Mg2": "8 In (4 at 3.14 and 4 at 3.16 Å) and 4 Mg at 3.21 Å [cuboctahedron]", "Pd": "8 Mg at 2.74 Å and 4 Pd at 3.21 Å [distorted cuboctahedron]", "In1": "8 Mg at 3.16 Å and 4 In at 3.21 Å [cuboctahedron]", "In2": "8 Mg (4 at 3.14 and 4 at 3.16 Å) and 4 In at 3.21 Å [cuboctahedron]"}, "shortest_distances_of_other_pairs_Å": {"Pd–In": 3.74}, "lowest_mixture_of_other_formulas": [{"formula": "Mg5Pd2In4", "space_group": "Pbam", "share_of_atoms": 0.589, "formation_energy_eV_per_atom": -0.38, "structure_is_from": "Alexandria"}, {"formula": "MgIn", "space_group": "P4/mmm", "share_of_atoms": 0.25, "formation_energy_eV_per_atom": -0.136, "structure_is_from": "the Materials Project"}, {"formula": "Mg6PdIn2", "space_group": "P-62m", "share_of_atoms": 0.161, "formation_energy_eV_per_atom": -0.283, "structure_is_from": "OQMD"}], "energy_above_that_mixture_meV_per_atom": 12}, "notes_on_the_results": {"notes": ["The relaxed crystal is itself among the listed phases, one from Alexandria.", "No moments survive from a start with parallel spins."]}, "run_times": {"relaxation_and_ground_state": ["The learned potential PET-MAD, first guess at the structure, which DFT may not use (8 atoms): 12 s on 4 vCPUs (AMD EPYC).", "r²SCAN single point, 4 runs (8 atoms): from 8 s (256 k-points, light settings) to 14 s (484 k-points) on 4 vCPUs (AMD EPYC), summing to 44 s.", "r²SCAN relaxation (8 atoms, 256 k-points, 13 steps): 39 s on 4 vCPUs (AMD EPYC).", "r²SCAN relaxation (8 atoms, 484 k-points, 7 steps): 7 s on 16 vCPUs (AMD EPYC).", "r²SCAN single point with band energies (8 atoms, 288 k-points, bands at 145 k-points): 8 s on 16 vCPUs (AMD EPYC).", "Together these used 10 vCPU-minutes."]}}